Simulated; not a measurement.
{"formula": "Sc4HfPd5", "space_group": "P4/mmm", "property": "electric field gradients and quadrupole couplings", "method": {"name": "r²SCAN", "program": "our DFT code", "known_error": "In our tests on 74 crystals, 83 quadrupole couplings of various elements lay typically 10% from the measured ones, and within 25% four times in five, though small ones can be far off."}, "notes": ["The gradients are for atoms at rest. Vzz is the tensor's principal value of largest size. A coupling is the size of eQVzz/h, for the isotope's tabulated quadrupole moment Q (Stone, IAEA, INDC(NDS)-0833, 2021). A site's number counts its element's sites in the structure's order.", "Spin–orbit coupling is left out, which can move the gradients at and beside Hf. In our tests it moved some heavy elements' by next to nothing, and Bi's in Bi₂Se₃ by over half."], "caution": "Some of these results are doubtful; see the notes after them.", "structure": {"cell": {"a": 3.304, "c": 16.496}, "sites": [["Sc", "2g", 0, 0, 0.2021], ["Sc", "2g", 0, 0, 0.4005], ["Hf", "1a", 0, 0, 0], ["Pd", "1d", 0.5, 0.5, 0.5], ["Pd", "2h", 0.5, 0.5, 0.0956], ["Pd", "2h", 0.5, 0.5, 0.3006]], "relaxed_in": "r²SCAN", "starting_structure": "a calculated one from the Alexandria database"}, "values": {"sites": {"Sc1": {"Vzz_1e21_V_per_m2": -0.25, "asymmetry": 0.0, "Vzz_axis": "along c", "isotope": "45Sc", "quadrupole_coupling_size_MHz": 1.31, "highest_NQR_line_MHz": 0.282}, "Sc2": {"Vzz_1e21_V_per_m2": -0.05, "asymmetry": 0.0, "Vzz_axis": "along c", "isotope": "45Sc", "quadrupole_coupling_size_MHz": 0.24, "highest_NQR_line_MHz": 0.051}, "Hf": {"Vzz_1e21_V_per_m2": 3.71, "asymmetry": 0.0, "isotope": "177Hf", "quadrupole_coupling_size_MHz": 302, "highest_NQR_line_MHz": 64.7}, "Pd1": {"Vzz_1e21_V_per_m2": null}, "Pd2": {"Vzz_1e21_V_per_m2": -1.2, "asymmetry": 0.0, "isotope": "105Pd", "quadrupole_coupling_size_MHz": 19.2, "highest_NQR_line_MHz": 5.76}, "Pd3": {"Vzz_1e21_V_per_m2": 0.67, "asymmetry": 0.0, "isotope": "105Pd", "quadrupole_coupling_size_MHz": 10.7, "highest_NQR_line_MHz": 3.21}}}, "ground_state": {"method": "r²SCAN", "program": "our DFT code", "energy_above_hull_meV_per_atom": 19, "magnetic_order": "none"}, "notes_on_the_results": {"notes": ["In 10²¹ V/m², Vzz comes out as +0.16 (asymmetry 0.00) at Pd1. That isn't given as a value, since it changes much with the k-points.", "At Sc1, a coarser mesh of k-points changes the gradient by 15%.", "At Sc2, a coarser mesh of k-points changes the gradient by 48%.", "The gradient at Pd2 and Pd3 is what is left of large parts that cancel. In our repeats of gradients over 0.3 × 10²¹ V/m² that passed our other checks, our DFT code's and VASP's sizes differed by over a quarter at 3 of 36 sites of Pd and 12 of 55 of Pt.", "At Hf, Pd2 and Pd3, a coarser mesh of k-points may change the gradient by up to a quarter, or by 0.04 × 10²¹ V/m² where it is small."]}, "run_times": {"this_property": ["Our DFT code, r²SCAN single point with electric field gradients (10 atoms, 2,352 k-points): 22 s on 16 vCPUs (AMD EPYC).", "Our DFT code, r²SCAN single point with electric field gradients (10 atoms, 1,024 k-points): 40 s on 4 vCPUs (AMD EPYC).", "Together these used 8.5 vCPU-minutes."]}}